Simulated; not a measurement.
{"formula": "ZrFeRhGa", "space_group": "F-43m", "property": "magnetic ground state among collinear orders", "method": {"name": "r²SCAN", "program": "dft", "known_error": "On metals of V to Ni other than oxides and halides in our tests, it told rightly whether a magnet has a net moment or is an antiferromagnet in 82 of 96, made strong magnets' net moments 14% too large on average, and gave moments to 13 of 22 that have no magnetic order. Its competing phases and elements may have used any of our builds. Put on one zero, their energies agreed within 0.13 meV per atom in nine of ten, but about one magnetic run in fifty ended in another state."}, "notes": ["The moments are spins alone, and a site's is that within a sphere whose radius is about 0.4 of its atom's shortest bond.", "r²SCAN puts the magnetic metals Cr, Fe and Co too low in energy beside many of their compounds, so one that has been made can seem unstable, most of all where that element is among its competing phases.", "Plain r²SCAN's moments in the antiferromagnetic metals that we tested were about right where the measured ones are large, but 1 to 2 μB too high where those are about 2 μB or less. Plain r²SCAN also gives moments, small or large, to many metals that have no magnetic order."], "caution": "Some of these results are doubtful; see the notes after them.", "values": {"magnetic_order": "antiferromagnetic", "kind_of_order_is_decided_in_this_method": true, "net_moment_μB_per_formula_unit": 0.0, "site_moments_μB": {"Zr": [0.05, -0.05], "Fe": [2.55, -2.55], "Rh": [0.14, -0.14]}, "list_of_orders": [{"order": "the ground state's order (spins opposed in 2/3 of the Fe–Fe pairs at 4.42 Å)", "energy_meV_per_magnetic_atom": -142}, {"order": "spins opposed in half of the Fe–Fe pairs at 4.42 Å (1.6 μB on Fe)", "energy_meV_per_magnetic_atom": -97}, {"order": "no moments", "energy_meV_per_magnetic_atom": 0}]}, "structure": {"cell": {"a": 6.247}, "sites": [["Zr", "4a", 0, 0, 0], ["Fe", "4c", 0.25, 0.25, 0.25], ["Rh", "4d", 0.75, 0.75, 0.75], ["Ga", "4b", 0.5, 0.5, 0.5]], "relaxed_in": "r²SCAN", "starting_structure": "a calculated one from the Open Quantum Materials Database"}, "ground_state": {"method": "r²SCAN", "program": "dft", "energy_above_hull_meV_per_atom": 153}, "notes_on_the_results": {"notes": ["By their coarse meshes of k-points, the list's energies can be several meV off.", "Spins are opposed in 2/3 of the Fe–Fe pairs at 4.42 Å and in none at 6.25 Å. The spins form alternating (100) layers, 3.1 Å apart.", "This is the lowest state found from nine collinear starts. The list's distances and energies, per Fe, are from rougher runs with fewer k-points, on one structure close to the final one. With the two compared states relaxed and with the full k-points, this state lies 79 meV per Fe below the state without moments.", "In its magnetic order, a distortion strains the crystal by up to 1.3% and shifts atoms by up to 0.01 Å, which is averaged out in the structure that is given.", "The search for the ground state has two passes, and its times and messages cover both. That descent is used where it ends clearly lower. The competing phases had no such descent, so a magnetic one may have a lower state too, which would raise the crystal against it. Other runs, those with parallel spins too, may have ended in higher fillings of the orbitals with no warning, so the differences between the magnetic orders can be off either way.", "The filling of the orbitals can lower the symmetry, and so split sites and k-points that would be equivalent. The space group, polarity and names of k-points here are those of the structure with any slight distortion averaged out. To within 0.01 Å, the relaxed atoms themselves have the space group Imm2."]}}